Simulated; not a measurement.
{"material": "amorphous Ta₇₆Ti₂₄ oxide", "family": "optical oxide films and glasses", "design": {"base": "Ta", "second": "Ti", "second_percent": 24, "third": null, "third_percent": 0, "fourth": null, "fourth_percent": 0}, "nominal_atomic_percent": {"O": 70.41, "Ta": 22.49, "Ti": 7.1}, "method": "One cell of this glass, which learned potentials quenched from the melt and DFT then relaxed. One cell's values scatter about the glass's. Springs kept the hot anions from pairing. So fast a quench leaves more disorder than a real glass has, and the composition may really crystallise or unmix. VASP then calculated the cells in r²SCAN+rVV10 at one k-point, without spin. A cell counts as relaxed if no force is over 0.15 eV/Å. A learned potential proposes how the ions follow a strain or a field, and directions in which it slides are pinned. That can leave one cell's modulus a fifth too high. The moduli are Voigt's averages, an upper bound. Neighbours are counted within 1.32 times the cation's usual distance to its three nearest anions, and their means are over the cations. The mean bond length averages each kind of bond's median. The formation energy is from the elements' crystals and molecules, whose runs had their own cutoff and k-meshes, with no correction. The electrons' responses are plain r²SCAN's. The spectrum is of independent electrons on a finer mesh, with the empty bands raised by HSE06's shift. Tauc's line is fitted where α is 30,000 to 200,000 per cm, and no gap is given where it ends well below the cells' lowest transitions. The index is at 633 nm, from ε∞ in a finite field, with that spectrum's dispersion.", "check_against_measurements": {"summary": "Against measurements on dense films and bulk glasses of oxides and oxynitrides, this method's mean error, and its root-mean-square error in a change, were: density 1% low and 5% (45 cases); Young's modulus 18% low and 21% (29 cases); index 1% high and 3% (34 cases); dielectric constant κ 3% low and 37% (76 cases); Tauc gap 13% low and 23% (31 cases, and 1 with no value). Over amorphous materials of all sorts, they were 1% high and 2% for 50 bond lengths, and 1% high and 13% for 53 coordination numbers. No formation energy or thermal conductivity was compared.", "properties": {"density": {"bar": "met", "least_change_taken_as_resolved": "12%"}, "Young's modulus": {"bar": "missed, with an error in a change of 21% (23% among films), against a bar of 11% and 64% for predicting no change", "least_change_taken_as_resolved": "26%"}, "refractive index": {"bar": "missed, with an error in a change of 4.1% among films, against a bar of 3.5% and 19% for predicting no change", "least_change_taken_as_resolved": "7%"}, "dielectric constant κ": {"bar": "missed, with an error in a change of 37% (45% among films), against a bar of 15% and 90% for predicting no change", "least_change_taken_as_resolved": "57%"}, "Tauc gap": {"bar": "missed, with an error in a change of 23%, against a bar of 9% and 39% for predicting no change", "least_change_taken_as_resolved": "26%"}, "mean bond length": {"bar": "missed, with an error in a change of 2.7% among films, against a bar of 2% and 22% for predicting no change", "least_change_taken_as_resolved": "4%"}, "mean coordination number": {"bar": "missed, with an error in a change of 13% (15% among films), against a bar of 10% and 69% for predicting no change", "least_change_taken_as_resolved": "17%"}}}, "atoms_in_the_cell": {"O": 69, "Ta": 22, "Ti": 7}, "density_g_per_cm3": 7.163, "youngs_modulus_gpa": 115.996, "mean_coordination": 5.828, "mean_bond_length_angstrom": 1.965, "formation_energy_ev_per_atom": -3.083, "bulk_modulus_gpa": 96.665, "shear_modulus_gpa": 44.614, "failures": [], "structure_from_the_learned_potential": {"cubic_cell_side_angstrom": 11.007, "positions_angstrom": {"O": [[10.932, 4.172, 2.538], [10.03, 4.873, 0.033], [8.771, 10.232, 3.203], [0.154, 7.623, 0.137], [5.111, 9.803, 8.002], [2.097, 6.65, 6.778], [6.482, 9.223, 6.101], [6.155, 4.034, 0.28], [0.397, 2.464, 0.169], [0.81, 6.101, 4.122], [9.715, 10.139, 10.478], [7.635, 7.035, 6.791], [8.27, 3.332, 1.751], [4.339, 10.987, 5.713], [2.63, 3.587, 3.19], [3.178, 4.616, 7.796], [7.824, 6.174, 1.552], [2.004, 4.86, 0.691], [4.233, 5.822, 9.985], [1.393, 10.401, 10.604], [6.034, 5.326, 3.888], [6.013, 8.617, 9.854], [7.896, 8.879, 0.994], [6.145, 1.623, 10.09], [10.386, 1.265, 9.067], [10.034, 6.808, 8.642], [2.697, 2.271, 6.474], [7.201, 6.392, 9.951], [4.869, 3.046, 4.609], [0.145, 4.298, 8.786], [2.691, 10.022, 1.983], [1.808, 2.308, 8.898], [3.566, 8.382, 5.553], [3.165, 8.523, 8.414], [8.376, 2.85, 10.054], [9.783, 5.864, 6.075], [10.58, 9.27, 7.788], [5.568, 1.883, 7.298], [5.795, 10.289, 3.376], [7.283, 8.018, 3.778], [7.812, 0.435, 8.422], [7.621, 0.702, 5.104], [2.853, 1.966, 0.759], [9.008, 5.431, 3.618], [0.105, 9.908, 1.909], [9.084, 9.156, 5.632], [9.708, 3.009, 4.682], [0.842, 1.554, 2.438], [0.099, 0.311, 4.604], [8.273, 8.843, 8.339], [5.568, 1.651, 1.878], [2.212, 7.361, 1.847], [3.594, 0.305, 9.474], [0.771, 4.013, 6.047], [3.184, 0.76, 3.572], [1.844, 10.323, 6.762], [3.15, 8.343, 10.854], [8.377, 2.663, 7.166], [8.181, 0.804, 1.003], [3.348, 5.988, 4.558], [4.838, 10.318, 0.585], [5.165, 6.877, 7.789], [5.22, 7.236, 1.057], [6.397, 3.988, 8.492], [0.201, 7.92, 5.932], [1.873, 6.385, 9.556], [4.231, 5.152, 1.912], [1.408, 9.207, 4.339], [10.064, 0.409, 6.787]], "Ta": [[1.455, 8.901, 0.846], [6.502, 8.313, 7.778], [9.084, 10.239, 1.334], [4.324, 9.565, 9.857], [4.369, 1.799, 5.922], [2.112, 1.141, 10.292], [4.554, 0.09, 2.293], [6.9, 2.304, 0.646], [9.035, 1.683, 5.794], [9.426, 7.619, 6.955], [10.231, 2.949, 9.808], [9.423, 10.573, 8.692], [7.442, 9.769, 4.543], [4.244, 4.654, 3.718], [0.213, 9.913, 5.956], [10.599, 4.793, 4.805], [0.07, 6.116, 9.956], [3.391, 6.342, 0.727], [1.482, 3.336, 1.77], [1.923, 7.366, 5.033], [3.314, 6.544, 8.22], [1.422, 0.014, 3.228]], "Ti": [[9.227, 4.753, 1.782], [7.415, 6.31, 3.352], [5.992, 5.044, 9.801], [3.59, 9.658, 6.753], [6.946, 2.164, 8.492], [6.812, 7.512, 0.342], [1.804, 3.555, 7.509]]}}, "structure_relaxed_by_dft": {"cubic_cell_side_angstrom": 10.791, "positions_angstrom": {"O": [[10.567, 4.049, 2.411], [9.747, 4.616, 10.638], [8.659, 10.098, 3.209], [0.243, 7.318, 0.376], [4.906, 9.646, 7.96], [1.867, 5.596, 6.414], [6.368, 9.127, 6.13], [6.051, 4.143, 10.53], [0.539, 2.72, 10.712], [0.702, 5.706, 4.048], [9.668, 9.596, 10.494], [7.427, 6.906, 6.679], [7.798, 3.472, 1.685], [4.034, 10.53, 5.578], [2.589, 3.572, 3.074], [3.316, 4.43, 7.963], [7.878, 6.262, 1.184], [1.988, 5.029, 0.759], [4.177, 5.82, 9.843], [1.778, 9.997, 10.454], [5.982, 5.369, 3.854], [5.59, 8.42, 9.775], [7.466, 8.898, 1.007], [5.904, 1.659, 9.627], [10.489, 0.924, 9.431], [9.589, 6.62, 8.628], [2.862, 2.572, 6.098], [6.965, 6.473, 9.359], [5.06, 2.835, 4.302], [0.207, 4.36, 8.446], [2.696, 9.998, 2.144], [1.528, 2.261, 8.362], [3.119, 7.71, 6.061], [3.013, 8.288, 8.492], [8.233, 2.713, 9.823], [9.529, 5.605, 6.005], [10.469, 8.799, 7.788], [5.62, 1.653, 6.839], [5.787, 10.49, 3.477], [7.143, 8.018, 3.782], [7.846, 0.41, 8.422], [7.997, 0.697, 5.379], [2.651, 1.876, 0.677], [8.711, 5.554, 3.381], [0.161, 9.848, 2.025], [9.015, 8.958, 5.636], [8.878, 3.008, 4.471], [0.696, 1.629, 2.453], [0.116, 0.504, 4.788], [8.063, 8.683, 8.325], [5.334, 1.868, 1.647], [1.938, 7.507, 2.609], [3.405, 0.486, 9.145], [0.271, 3.27, 5.694], [3.169, 1.027, 3.639], [1.775, 10.175, 6.995], [3.111, 7.983, 0.307], [9.122, 2.563, 7.442], [7.919, 0.893, 0.893], [3.373, 5.908, 4.247], [4.697, 10.202, 0.629], [5.037, 6.57, 7.606], [5.402, 7.008, 1.443], [6.634, 3.878, 7.912], [0.316, 7.625, 5.791], [1.71, 6.343, 9.064], [4.448, 4.716, 1.735], [1.512, 9.241, 4.463], [10.071, 0.259, 7.01]], "Ta": [[1.402, 8.636, 1.136], [6.309, 8.113, 7.806], [8.794, 10.149, 1.345], [3.899, 9.511, 9.771], [4.309, 1.614, 5.536], [1.771, 1.151, 9.934], [4.488, 0.299, 2.269], [6.682, 2.473, 0.398], [9.571, 1.78, 5.749], [9.228, 7.332, 6.845], [10.011, 2.881, 9.254], [9.366, 10.173, 8.697], [7.373, 9.797, 4.661], [4.324, 4.449, 3.57], [0.257, 9.622, 6.015], [10.042, 4.571, 4.557], [0.05, 5.97, 9.76], [3.605, 6.112, 0.725], [1.42, 3.291, 1.656], [1.833, 7.082, 4.558], [3.065, 6.379, 7.711], [1.427, 0.161, 3.304]], "Ti": [[8.962, 4.747, 1.595], [7.058, 6.482, 2.983], [5.865, 5.072, 8.947], [3.401, 9.393, 6.804], [6.893, 2.005, 8.169], [6.674, 7.439, 0.22], [1.807, 3.709, 7.182]]}}, "run_times": ["melt and quench on the learned potential PET-MAD-S 1.6 (with VASP's single points, to correct its pressure), 6 runs (98 atoms): 5,637 to 8,111 s each on 4 vCPUs (AMD EPYC, Intel Xeon).", "r²SCAN+rVV10 relaxation in VASP, 6 runs (98 atoms): 820 to 6,377 s each on 16 vCPUs (AMD EPYC).", "r²SCAN response to a field in VASP, 4 runs (98 atoms): 1,862 to 3,033 s each on 16 vCPUs (AMD EPYC).", "r²SCAN+rVV10 force constants in VASP, 4 runs (98 atoms): 597 to 1,219 s each on 16 vCPUs (AMD EPYC, Intel Xeon).", "r²SCAN+rVV10 elastic constants in VASP, 6 runs (98 atoms): 972 to 1,801 s each on 16 vCPUs (AMD EPYC, Intel Xeon).", "HSE06 levels in VASP, 4 runs (98 atoms): 188 to 574 s each on 16 vCPUs (AMD EPYC, Intel Xeon).", "r²SCAN optical spectrum in VASP, 4 runs (98 atoms): 743 to 996 s each on 16 vCPUs (AMD EPYC, Intel Xeon)."]}